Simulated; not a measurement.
{"formula": "Ca2Pd3ZnGe4", "space_group": "P-4m2", "property": "plasma frequency and Fermi velocity", "method": {"name": "r²SCAN", "program": "The DFT code and BoltzTraP2 26.3.1", "known_error": "In our tests on 28 metals, its plasma frequencies missed the measured ones by 13% in the median and were mostly too high, most of all in the magnets Fe and FeSn, at 1.7 and 2.6 times the measured."}, "notes": ["BoltzTraP2 interpolated the bands from 276 irreducible k-points. The sums over the Fermi surface are at 300 K, without spin–orbit coupling. The plasma frequency is Drude's, unscreened. All electrons are taken to have one mean free path λ, which isn't calculated. Correlations that make electrons heavier are left out."], "structure": {"cell": {"a": 4.224, "c": 10.531}, "sites": [["Ca", "2g", 0, 0.5, 0.248], ["Pd", "1a", 0, 0, 0], ["Pd", "2g", 0, 0.5, 0.6304], ["Zn", "1b", 0.5, 0.5, 0], ["Ge", "1c", 0.5, 0.5, 0.5], ["Ge", "1d", 0, 0, 0.5], ["Ge", "2g", 0, 0.5, 0.8644]], "relaxed_in": "r²SCAN", "starting_structure": "a calculated one from the Alexandria database"}, "values": {"plasma_frequency_eV": 5.23, "rms_fermi_velocity_1e5_m_per_s": 6.93, "resistivity_times_mean_free_path_1e-16_ohm_m2": 12.9, "lowest_plasma_frequency_eV": 3.9, "highest_plasma_frequency_eV": 5.78, "resistivity_times_mean_free_path_along_best_axis_1e-16_ohm_m2": 10.6, "resistivity_times_mean_free_path_along_worst_axis_1e-16_ohm_m2": 23.3}, "ground_state": {"method": "r²SCAN", "program": "dft", "energy_above_hull_meV_per_atom": 43, "magnetic_order": "none"}, "notes_on_the_results": {"notes": ["The plasma frequency is 5.78 eV in the ab plane and 3.90 along c, with a root mean square of 5.23. On their own k-mesh, these sums have 0.41 states per eV and atom at the Fermi level.", "The resistivity times λ is 10.6 × 10⁻¹⁶ Ω m² in the ab plane and 23.3 along c, with a harmonic mean of 12.9."]}, "run_times": {"this_property": ["r²SCAN single point with band energies (10 atoms, 256 k-points, bands at 50 k-points): 26 s on 4 vCPUs (AMD EPYC).", "r²SCAN single point with band energies, 4 runs (10 atoms, 256 k-points): from 15 s (bands at 126 k-points) to 32 s (bands at 320 k-points) on 16 vCPUs (AMD EPYC), summing to 96 s.", "BoltzTraP2, band interpolation and Boltzmann transport, 3 runs (10 atoms, 6 bands): from 6 s (50 irreducible k-points) to 6 s (276 irreducible k-points) on 4 vCPUs (AMD EPYC), summing to 18 s.", "Together these used 29 vCPU-minutes."]}}